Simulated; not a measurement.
{"material": "Fm-3m NbN(100) on Pnma TiSi(210)", "family": "joints between two conductors", "design": {"substrate": "TiSi", "film": "NbN", "fit": 1}, "method": "One abrupt interface between two stoichiometric slabs in vacuum, at 0 K, with the film strained to the substrate. Indices are on the axes of each space group's standard setting. Each crystal was relaxed beforehand in r²SCAN+rVV10 in VASP. The learned potential PET-MAD ranked its faces and endings, and with D3 chose the arrangement, and but for magnetic metals and some other magnets set the film's thinning and inner displacements and each slab's far face, which DFT holds as they are. r²SCAN+rVV10 in our DFT code (PAW, 480 eV, dipole correction) relaxed up to 6 Å on each side of the interface, and the same atoms of each slab alone, for up to three pairs of endings. The values are those of the pair with the highest work of separation less the cost of its two cuts, which is the potential's less what the bare slabs gain in DFT.", "check_against_measurements": {"summary": "The works were compared with published values for 30 pairs. The 6 pairs of solid elements, whose values rest on estimated surface energies, were 0.27 J/m² off (root mean square), but the 24 of a metal on a carbide, nitride or boride, mostly measured as liquid drops and then raised by 28% (the median by which the solid metals' calculated surface energies exceed their liquids' measured surface tensions), were 1.3 J/m² too high on average, and their differences hardly beat predicting none (1.15 against 1.26 J/m²). The work functions of 41 faces, nearly all of elements, were 0.31 eV off, and 0.11 eV too low on average. Works between other compounds, and the distance, are unchecked. About a fifth of the library was added after this comparison: most of its magnets, ordered alloys and semimetals, every crystal of over 24 atoms, and those with Pr, Nd or a noble gas.", "properties": {"work of separation": {"bar": "missed, with an error in a change of 1.18 J/m², against a bar of 0.45 and 1.44 for predicting no change", "least_change_taken_as_resolved": "1.45 J/m²"}, "contact potential": {"bar": "missed, with an error in a change of 0.41 eV, against a bar of 0.30 and 0.82 for predicting no change", "least_change_taken_as_resolved": "0.45 eV"}}}, "warnings": ["Nothing tests how far the two crystals would react in time, or whether this interface could be grown. Other faces, endings or oxygen contents can give very different values."], "caution": "Some of these results are doubtful; see the notes after them.", "substrate": {"formula": "TiSi", "space_group": "Pnma", "lattice_lengths_A": [6.5, 3.627, 4.988], "face": "(210)", "cells_in_the_ending": 1, "outer_planes_before_relaxing": "Ti₂Si₂, Ti₂Si₂ at 0.7 Å, Ti₂Si₂ at 2.5 Å", "on_the_relaxed_bare_face": "each element's outermost atom lies at a depth of 0.0 Å for Si and 0.4 Å for Ti", "bare_work_function_eV": 4.48}, "film": {"formula": "NbN", "space_group": "Fm-3m", "lattice_lengths_A": [4.404, 4.404, 4.404], "face": "(100)", "cells_in_the_ending": 1, "outer_planes_before_relaxing": "NbN, NbN at 2.2 Å", "on_the_relaxed_bare_face": "each element's outermost atom lies at a depth of 0.0 Å for N and 0.3 Å for Nb", "note": "The lattice lengths are the unstrained crystal's, and the bare levels the strained film's.", "bare_work_function_eV": 3.2}, "fit": "10 cells of NbN(100) on 2 of TiSi(210), with [021] along [1-20], in 97.2 Å² and 200 atoms; the film is strained by +1.3% and −1.1% in the plane and +0.2% along its normal", "values": {"work_of_separation_J_per_m2": 1.86, "shortest_distance_across_A": 1.91, "contact_potential_eV": -1.28}, "standard_errors": {}, "definitions": {"work_of_separation_J_per_m2": "The energy to part the interface into two relaxed slabs, with the film still strained.", "shortest_distance_across_A": "The shortest distance between an atom of the substrate and one of the film.", "contact_potential_eV": "The film's work function less the substrate's, on the bare faces that join."}, "search": ["the learned potential PET-MAD, with D3's dispersion, relaxed 32 placings, and has a work of separation of 2.06 J/m² for this one", "TiSi ends, before relaxing and in one cell of its face, in Ti₂Si₂, Ti₂Si₂ at 0.7 Å, Ti₂Si₂ at 2.5 Å", "NbN ends, before relaxing and in one cell of its face, in NbN, NbN at 2.2 Å"], "other_endings": [], "bonding": "shortest distance across 1.91 Å (N–Si, the film's atom first); contacts within 1.17 times their covalent radii and 0.7 Å of both atoms' shortest: N–Si 2.1 per nm² at 1.91–1.97 Å, N–Ti 4.1 per nm² at 2.08–2.25 Å, Nb–Si 8.2 per nm² at 2.56–3.16 Å, Nb–Ti 7.2 per nm² at 2.69–3.16 Å", "structure": {"cell_A": [[0.0, 9.74, 0.0], [-9.976, 0.0, 0.0], [0.0, 0.0, 38.4]], "symbols": "Si Si Ti Ti Ti Ti Si Si Si Si Ti Ti Ti Ti Si Si Si Si Ti Ti Ti Ti Si Si Si Si Ti Ti Ti Ti Si Si Si Si Ti Ti Ti Ti Si Si Si Si Ti Ti Ti Ti Si Si Si Si Ti Ti Ti Ti Si Si Si Si Ti Ti Ti Ti Si Si Si Si Ti Ti Ti Ti Si Si Si Si Ti Ti Ti Ti Si Si Nb N Nb N Nb N Nb N Nb N Nb N Nb N Nb N Nb N Nb N Nb N Nb N Nb N Nb N Nb N Nb N Nb N Nb N Nb N Nb N Nb N Nb N Nb N Nb N Nb N Nb N Nb N Nb N Nb N Nb N Nb N Nb N Nb N Nb N Nb N Nb N Nb N Nb N Nb N Nb N Nb N Nb N Nb N Nb N Nb N Nb N Nb N Nb N Nb N Nb N Nb N Nb N Nb N Nb N Nb N Nb N Nb N Nb N Nb N Nb N", "substrate_atoms": 80, "positions_from_the_learned_potential_A": [[-3.23, 6.54, 7.28], [-4.25, 1.67, 7.28], [-4.38, 8.9, 7.72], [-3.11, 4.03, 7.72], [-0.65, 6.01, 8.14], [-1.85, 1.14, 8.13], [-1.83, 8.3, 7.99], [-0.66, 3.43, 7.99], [-3.16, 9.21, 9.86], [-4.33, 4.34, 9.86], [-4.33, 1.78, 9.95], [-3.15, 6.65, 9.95], [-0.62, 8.62, 10.46], [-1.88, 3.75, 10.46], [-1.75, 1.2, 10.64], [-0.75, 6.07, 10.64], [-3.22, 2.12, 12.25], [-4.27, 6.99, 12.25], [-4.35, 4.42, 12.4], [-3.13, 9.29, 12.4], [-0.64, 1.55, 12.89], [-1.85, 6.42, 12.89], [-1.79, 3.86, 13.0], [-0.7, 8.72, 12.95], [-3.22, 4.78, 14.67], [-4.29, 9.62, 14.79], [-4.37, 7.08, 14.82], [-3.15, 2.22, 14.83], [-0.64, 4.23, 15.24], [-1.86, 9.08, 15.09], [-1.91, 6.56, 15.47], [-0.72, 1.64, 15.4], [-3.24, 7.23, 18.22], [-4.18, 2.5, 17.28], [-4.37, 9.72, 17.59], [-3.18, 4.86, 17.2], [-0.58, 6.98, 17.54], [-1.66, 1.84, 17.8], [-1.89, 9.1, 17.45], [-0.75, 4.44, 17.75], [-8.22, 6.54, 7.28], [-9.24, 1.67, 7.28], [-9.36, 8.9, 7.72], [-8.1, 4.03, 7.72], [-5.64, 6.01, 8.14], [-6.84, 1.14, 8.13], [-6.82, 8.3, 7.99], [-5.65, 3.43, 7.99], [-8.14, 9.21, 9.86], [-9.32, 4.34, 9.86], [-9.32, 1.78, 9.95], [-8.14, 6.65, 9.95], [-5.6, 8.62, 10.46], [-6.87, 3.75, 10.46], [-6.73, 1.2, 10.64], [-5.74, 6.07, 10.64], [-8.2, 2.12, 12.25], [-9.25, 6.99, 12.25], [-9.34, 4.42, 12.4], [-8.12, 9.29, 12.4], [-5.63, 1.55, 12.89], [-6.84, 6.42, 12.89], [-6.76, 3.85, 13.01], [-5.7, 8.73, 13.06], [-8.2, 4.79, 14.65], [-9.25, 9.66, 14.61], [-9.37, 7.09, 14.79], [-8.11, 2.23, 14.83], [-5.62, 4.18, 15.27], [-6.84, 9.07, 15.4], [-6.76, 6.5, 15.44], [-5.69, 1.62, 15.55], [-8.16, 7.46, 17.08], [-9.36, 2.62, 17.07], [-9.31, 9.72, 17.06], [-8.19, 4.9, 17.16], [-5.79, 6.73, 17.85], [-7.07, 2.03, 17.74], [-6.9, 9.25, 18.21], [-5.7, 4.24, 17.74], [-2.1, 4.24, 30.85], [-4.09, 5.22, 31.12], [-4.1, 5.21, 28.93], [-2.11, 4.24, 28.74], [-2.11, 4.24, 26.57], [-4.11, 5.22, 26.57], [-3.9, 5.25, 24.38], [-1.88, 4.3, 24.47], [-2.21, 4.33, 22.31], [-4.2, 5.28, 22.16], [-4.23, 5.25, 19.85], [-2.25, 4.28, 20.2], [-9.08, 5.22, 30.85], [-1.1, 6.19, 31.12], [-1.11, 6.19, 28.93], [-9.09, 5.21, 28.74], [-9.09, 5.22, 26.57], [-1.11, 6.19, 26.57], [-1.18, 6.39, 24.39], [-9.2, 5.41, 24.47], [-8.98, 5.19, 22.3], [-0.99, 6.17, 22.17], [-1.16, 6.01, 19.94], [-9.02, 5.25, 20.19], [-6.09, 6.19, 30.85], [-8.09, 7.16, 31.12], [-8.09, 7.16, 28.93], [-6.1, 6.19, 28.74], [-6.1, 6.19, 26.57], [-8.1, 7.17, 26.57], [-7.91, 7.19, 24.35], [-5.87, 6.25, 24.42], [-6.2, 6.27, 22.27], [-8.18, 7.21, 22.09], [-8.22, 7.16, 19.66], [-6.14, 6.38, 20.01], [-1.1, 1.32, 30.85], [-3.1, 2.29, 31.12], [-3.11, 2.29, 28.93], [-1.11, 1.32, 28.74], [-1.11, 1.32, 26.57], [-3.11, 2.3, 26.57], [-3.16, 2.48, 24.39], [-1.19, 1.49, 24.31], [-1.01, 1.29, 22.05], [-3.0, 2.27, 22.17], [-3.24, 2.43, 19.99], [-1.18, 1.53, 19.85], [-8.09, 2.29, 30.85], [-0.1, 3.27, 31.12], [-0.11, 3.27, 28.93], [-8.09, 2.29, 28.74], [-8.1, 2.3, 26.57], [-0.12, 3.27, 26.57], [-9.89, 3.31, 24.35], [-7.88, 2.36, 24.39], [-8.19, 2.35, 22.2], [-0.22, 3.34, 22.1], [-9.85, 3.25, 19.88], [-7.89, 2.33, 19.94], [-5.09, 3.27, 30.85], [-7.09, 4.24, 31.12], [-7.1, 4.24, 28.93], [-5.1, 3.27, 28.74], [-5.1, 3.27, 26.57], [-7.1, 4.24, 26.57], [-7.18, 4.45, 24.39], [-5.2, 3.45, 24.48], [-5.0, 3.23, 22.34], [-7.01, 4.23, 22.17], [-7.02, 4.36, 19.89], [-5.12, 3.33, 20.25], [-0.11, 8.14, 30.85], [-2.1, 9.11, 31.12], [-2.11, 9.11, 28.93], [-0.11, 8.14, 28.74], [-0.12, 8.14, 26.57], [-2.11, 9.11, 26.57], [-1.91, 9.14, 24.37], [-9.87, 8.2, 24.39], [-0.2, 8.21, 22.17], [-2.22, 9.17, 22.17], [-1.9, 9.23, 19.97], [-0.11, 8.11, 19.96], [-7.09, 9.11, 30.85], [-9.08, 0.35, 31.12], [-9.09, 0.34, 28.93], [-7.1, 9.11, 28.74], [-7.1, 9.11, 26.57], [-9.09, 0.35, 26.57], [-9.17, 0.55, 24.4], [-7.2, 9.29, 24.44], [-6.99, 9.04, 22.29], [-8.98, 0.3, 22.17], [-9.1, 0.5, 19.95], [-7.15, 9.14, 20.15], [-4.1, 0.35, 30.85], [-6.09, 1.32, 31.12], [-6.1, 1.32, 28.93], [-4.1, 0.34, 28.74], [-4.11, 0.35, 26.57], [-6.1, 1.32, 26.57], [-5.91, 1.35, 24.39], [-3.88, 0.41, 24.36], [-4.2, 0.41, 22.17], [-6.23, 1.38, 22.24], [-5.88, 1.32, 20.09], [-3.98, 0.36, 19.91], [-3.1, 7.16, 30.85], [-5.09, 8.14, 31.12], [-5.1, 8.14, 28.93], [-3.11, 7.16, 28.74], [-3.11, 7.17, 26.57], [-5.1, 8.14, 26.57], [-5.18, 8.35, 24.42], [-3.21, 7.35, 24.46], [-2.99, 7.12, 22.32], [-4.98, 8.09, 22.25], [-5.11, 8.3, 20.08], [-3.07, 7.19, 20.15]], "relaxed_positions_A": [[-3.23, 6.54, 7.28], [-4.25, 1.67, 7.28], [-4.38, 8.9, 7.72], [-3.11, 4.03, 7.72], [-0.65, 6.01, 8.14], [-1.85, 1.14, 8.13], [-1.83, 8.3, 7.99], [-0.66, 3.43, 7.99], [-3.16, 9.21, 9.86], [-4.33, 4.34, 9.86], [-4.33, 1.78, 9.95], [-3.15, 6.65, 9.95], [-0.62, 8.62, 10.46], [-1.88, 3.75, 10.46], [-1.75, 1.2, 10.64], [-0.75, 6.07, 10.64], [-3.22, 2.12, 12.25], [-4.27, 6.99, 12.25], [-4.35, 4.42, 12.4], [-3.13, 9.29, 12.4], [-0.64, 1.55, 12.89], [-1.85, 6.42, 12.89], [-1.78, 3.86, 13.02], [-0.7, 8.73, 12.97], [-3.22, 4.81, 14.68], [-4.28, 9.63, 14.82], [-4.38, 7.09, 14.82], [-3.15, 2.25, 14.84], [-0.64, 4.26, 15.27], [-1.84, 9.14, 15.13], [-1.91, 6.6, 15.46], [-0.72, 1.69, 15.42], [-3.23, 7.24, 18.31], [-4.18, 2.54, 17.35], [-4.35, 9.79, 17.78], [-3.18, 4.91, 17.22], [-0.6, 6.96, 17.53], [-1.65, 1.87, 17.85], [-1.89, 9.1, 17.54], [-0.76, 4.43, 17.84], [-8.22, 6.54, 7.28], [-9.24, 1.67, 7.28], [-9.36, 8.9, 7.72], [-8.1, 4.03, 7.72], [-5.64, 6.01, 8.14], [-6.84, 1.14, 8.13], [-6.82, 8.3, 7.99], [-5.65, 3.43, 7.99], [-8.14, 9.21, 9.86], [-9.32, 4.34, 9.86], [-9.32, 1.78, 9.95], [-8.14, 6.65, 9.95], [-5.6, 8.62, 10.46], [-6.87, 3.75, 10.46], [-6.73, 1.2, 10.64], [-5.74, 6.07, 10.64], [-8.2, 2.12, 12.25], [-9.25, 6.99, 12.25], [-9.34, 4.42, 12.4], [-8.12, 9.29, 12.4], [-5.63, 1.55, 12.89], [-6.84, 6.42, 12.89], [-6.76, 3.85, 13.02], [-5.7, 8.73, 13.08], [-8.2, 4.82, 14.64], [-9.25, 9.69, 14.61], [-9.37, 7.12, 14.81], [-8.11, 2.25, 14.82], [-5.62, 4.22, 15.27], [-6.86, 9.11, 15.42], [-6.76, 6.55, 15.48], [-5.68, 1.65, 15.58], [-8.19, 7.51, 17.1], [-9.33, 2.65, 17.1], [-9.32, 9.76, 17.09], [-8.17, 4.94, 17.14], [-5.82, 6.78, 17.94], [-7.05, 2.08, 17.8], [-6.92, 9.27, 18.25], [-5.7, 4.28, 17.78], [-2.11, 4.3, 30.97], [-4.1, 5.27, 31.24], [-4.11, 5.27, 29.05], [-2.12, 4.29, 28.86], [-2.12, 4.3, 26.69], [-4.11, 5.27, 26.69], [-4.05, 5.12, 24.5], [-1.95, 4.34, 24.57], [-2.19, 4.44, 22.39], [-4.23, 5.29, 22.25], [-4.21, 5.22, 19.91], [-2.24, 4.25, 20.35], [-9.09, 5.27, 30.97], [-1.11, 6.24, 31.24], [-1.12, 6.24, 29.05], [-9.1, 5.27, 28.86], [-9.1, 5.27, 26.69], [-1.12, 6.25, 26.69], [-1.2, 6.43, 24.49], [-9.27, 5.29, 24.59], [-8.97, 5.32, 22.42], [-0.98, 6.28, 22.28], [-1.17, 6.06, 19.99], [-9.05, 5.33, 20.3], [-6.1, 6.24, 30.97], [-8.09, 7.22, 31.24], [-8.1, 7.22, 29.05], [-6.11, 6.24, 28.86], [-6.11, 6.25, 26.69], [-8.1, 7.22, 26.69], [-8.03, 7.09, 24.43], [-5.98, 6.23, 24.51], [-6.22, 6.32, 22.34], [-8.19, 7.29, 22.17], [-8.26, 7.18, 19.66], [-6.16, 6.38, 20.08], [-1.11, 1.37, 30.97], [-3.1, 2.35, 31.24], [-3.11, 2.35, 29.05], [-1.12, 1.37, 28.86], [-1.12, 1.38, 26.69], [-3.12, 2.35, 26.69], [-3.18, 2.49, 24.52], [-1.24, 1.39, 24.37], [-1.09, 1.33, 22.09], [-3.03, 2.36, 22.31], [-3.28, 2.38, 20.14], [-1.21, 1.57, 19.86], [-8.09, 2.35, 30.97], [-0.11, 3.32, 31.24], [-0.12, 3.32, 29.05], [-8.1, 2.35, 28.86], [-8.1, 2.35, 26.69], [-0.12, 3.32, 26.69], [-10.03, 3.22, 24.55], [-8.01, 2.35, 24.4], [-8.16, 2.36, 22.1], [-0.17, 3.37, 22.3], [-9.96, 3.32, 20.12], [-7.88, 2.38, 19.86], [-5.1, 3.32, 30.97], [-7.09, 4.3, 31.24], [-7.1, 4.29, 29.05], [-5.11, 3.32, 28.86], [-5.11, 3.32, 26.69], [-7.11, 4.3, 26.69], [-7.24, 4.38, 24.54], [-5.29, 3.29, 24.61], [-5.02, 3.29, 22.46], [-7.06, 4.27, 22.26], [-7.08, 4.37, 19.94], [-5.14, 3.37, 20.36], [-0.11, 8.19, 30.97], [-2.11, 9.17, 31.24], [-2.11, 9.16, 29.05], [-0.12, 8.19, 28.86], [-0.12, 8.19, 26.69], [-2.12, 9.17, 26.69], [-2.02, 9.08, 24.5], [-9.94, 8.22, 24.51], [-0.19, 8.32, 22.27], [-2.23, 9.12, 22.29], [-1.91, 9.32, 20.09], [-0.11, 8.2, 20.15], [-7.1, 9.17, 30.97], [-9.09, 0.4, 31.24], [-9.1, 0.4, 29.05], [-7.1, 9.16, 28.86], [-7.11, 9.17, 26.69], [-9.1, 0.4, 26.69], [-9.2, 0.55, 24.59], [-7.28, 9.14, 24.53], [-7.03, 9.08, 22.35], [-9.05, 0.39, 22.34], [-9.08, 0.63, 20.02], [-7.19, 9.19, 20.19], [-4.1, 0.4, 30.97], [-6.1, 1.37, 31.24], [-6.11, 1.37, 29.05], [-4.11, 0.4, 28.86], [-4.11, 0.4, 26.69], [-6.11, 1.38, 26.69], [-6.06, 1.2, 24.54], [-3.99, 0.43, 24.43], [-4.14, 0.43, 22.16], [-6.19, 1.41, 22.37], [-5.89, 1.35, 20.2], [-4.01, 0.3, 19.91], [-3.11, 7.22, 30.97], [-5.1, 8.19, 31.24], [-5.11, 8.19, 29.05], [-3.11, 7.22, 28.86], [-3.12, 7.22, 26.69], [-5.11, 8.19, 26.69], [-5.2, 8.34, 24.53], [-3.28, 7.22, 24.56], [-3.03, 7.07, 22.42], [-4.99, 8.14, 22.39], [-5.18, 8.3, 20.27], [-3.1, 7.21, 20.22]], "largest_force_eV_per_A": 0.058}, "notes_on_the_results": {"warnings": ["The joined cell has rearranged, moving an atom of Si in TiSi by 1.2 Å, and another search could end elsewhere."]}, "run_times": ["structure search with the learned potential PET-MAD and D3 (200 atoms): 407 s on 16 vCPUs (AMD EPYC).", "r²SCAN+rVV10 relaxation of a slab in our DFT code, 4 runs (80 to 200 atoms): 48 to 1,097 s each on 16 vCPUs (AMD EPYC, Intel Xeon).", "r²SCAN+rVV10 single point of a slab in our DFT code (200 atoms): 195 s on 60 vCPUs (AMD EPYC).", "r²SCAN+rVV10 single point of a slab in our DFT code, 2 runs (80 to 120 atoms): 118 to 162 s each on 16 vCPUs (AMD EPYC)."]}